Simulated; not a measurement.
{"formula": "FrCuVF6", "space_group": "Imma", "property": "magnetic ground state among collinear orders", "method": {"name": "r²SCAN+U (U = 1 eV on V)", "program": "dft", "known_error": "On oxides and halides with a U in our tests, it told rightly whether a magnet has a net moment or is an antiferromagnet in 158 of 184, missed measured ordered moments by 0.3 μB on average, and gave an order to 10 of 11 that really have none."}, "notes": ["The moments are spins alone, and a site's is that within a sphere whose radius is about 0.4 of its atom's shortest bond.", "A label such as F2 counts that element's sites, in the structure's order.", "The values with spin–orbit coupling rest on a further run, with no atom moved and the spins started along c. All the others leave it out.", "Nearly all the compounds of Fr from which the hull is built are copies of like elements' compounds, so a missing competing phase is likelier than usual."], "caution": "Some of these results are doubtful; see the notes after them.", "values": {"magnetic_order": "ferrimagnetic", "kind_of_order_is_decided_in_this_method": false, "net_moment_μB_per_formula_unit": 2.0, "magnetisation_T": 0.16, "site_moments_μB": {"Cu": [0.77, -0.73], "V": 1.51, "F2": 0.03}, "with_spin_orbit": {"sizes_of_spin_moments_μB": {"Cu": 0.75, "V": 1.51}, "net_spin_moment_μB_per_formula_unit": 2.0}, "without_it_on_the_same_k_points": {"sizes_of_spin_moments_μB": {"Cu": 0.75, "V": 1.51}, "net_spin_moment_μB_per_formula_unit": 2.0}, "list_of_orders": [{"order": "spins opposed in all of the Cu–Cu pairs at 3.55 Å, half of the Cu–V pairs at 3.71 Å, none of the V–V pairs at 3.78 Å and all at 6.38 Å", "energy_meV_per_magnetic_atom": -24}, {"order": "spins opposed in all of the Cu–Cu pairs at 3.55 Å, half of the Cu–V pairs at 3.71 Å, all of the V–V pairs at 3.78 Å and all at 6.38 Å", "energy_meV_per_magnetic_atom": -24}, {"order": "the ground state's order (spins opposed in all of the Cu–Cu pairs at 3.55 Å, half of the Cu–V pairs at 3.71 Å, none of the V–V pairs at 3.78 Å and none at 6.38 Å)", "energy_meV_per_magnetic_atom": -24}, {"order": "Cu opposed to V (spins opposed in none of the Cu–Cu pairs at 3.55 Å, all of the Cu–V pairs at 3.71 Å, none of the V–V pairs at 3.78 Å and none at 6.38 Å)", "energy_meV_per_magnetic_atom": -19.4}, {"order": "parallel spins", "energy_meV_per_magnetic_atom": 0}]}, "structure": {"cell": {"a": 7.112, "b": 7.568, "c": 10.572}, "sites": [["Fr", "4e", 0, 0.25, 0.6217], ["Cu", "4c", 0.25, 0.25, 0.25], ["V", "4a", 0, 0, 0], ["F", "4e", 0, 0.25, 0.3106], ["F", "4e", 0, 0.25, 0.9384], ["F", "16j", 0.192, 0.0496, 0.1212]], "relaxed_in": "r²SCAN+U (U = 1 eV on V)", "starting_structure": "a guess, made by putting other elements into another crystal's structure, with its cell estimated from like compounds, by learned potentials and a fit to DFT's volumes"}, "ground_state": {"method": "r²SCAN+U", "program": "dft", "energy_above_hull_meV_per_atom": 0}, "notes_on_the_results": {"notes": ["By their coarse meshes of k-points, the list's energies can be several meV off.", "The magnetic order is undecided, since the lowest states are too close to rank with confidence. One of them has opposed spins and no net moment, and the values are for another. Spins are opposed in all of the Cu–Cu pairs at 3.56 Å and in half of the Cu–V pairs at 3.70 Å. The pairs that F bridges at over 140° are Cu–F–Cu at 3.56 Å (140°), all opposed; and V–F–V at 3.78 Å (142°), all parallel.", "This is the lowest state found from 12 collinear starts. The list's distances and energies, per Cu or V atom, are from rougher runs with fewer k-points, on the structure relaxed from parallel spins. With the two compared states relaxed and with the full k-points, this state lies 25 meV per Cu or V atom below parallel spins. The order that is lowest in the list ends 0.5 meV per Cu or V atom above this one. The gap depends on the order: in r²SCAN+U and on the same k-points, another state, with opposed spins and no net moment, has a gap that is 0.08 eV wider. The list leaves out further states, from −23 up. In the list, the state at 0 is a metal.", "By our own fit to the orders' energies, the couplings compete. So a non-collinear order, which this search leaves out, may be lower.", "In its magnetic order, a distortion shifts atoms by up to 0.01 Å, which is averaged out in the structure that is given.", "The electrons with a U may settle in several states, and this is the lowest that a search found in this cell.", "The crystal has moments on Cu, which has no U, and in our tests on such compounds the gap in r²SCAN+U was typically a third of HSE06's."]}}